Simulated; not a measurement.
{"formula": "RbHg2", "space_group": "Imma", "property": "plasma frequency and Fermi velocity", "method": {"name": "r²SCAN", "program": "The DFT code and BoltzTraP2 26.3.1", "known_error": "In our tests on 28 metals, its plasma frequencies missed the measured ones by 13% in the median and were mostly too high, most of all in the magnets Fe and FeSn, at 1.7 and 2.6 times the measured."}, "notes": ["BoltzTraP2 interpolated the bands from 1220 irreducible k-points. The sums over the Fermi surface are at 300 K, without spin–orbit coupling. The plasma frequency is Drude's, unscreened. All electrons are taken to have one mean free path λ, which isn't calculated. Correlations that make electrons heavier are left out."], "caution": "The crystal's structure or ground state is in some doubt; see the notes after the results.", "structure": {"cell": {"a": 5.357, "b": 8.371, "c": 9.297}, "sites": [["Rb", "4e", 0, 0.25, 0.0537], ["Hg", "8h", 0, 0.0629, 0.6637]], "relaxed_in": "r²SCAN", "starting_structure": "a calculated one from the Materials Project"}, "values": {"plasma_frequency_eV": 3.56, "rms_fermi_velocity_1e5_m_per_s": 5.54, "resistivity_times_mean_free_path_1e-16_ohm_m2": 22.6, "lowest_plasma_frequency_eV": 3.16, "highest_plasma_frequency_eV": 3.82, "resistivity_times_mean_free_path_along_best_axis_1e-16_ohm_m2": 19.8, "resistivity_times_mean_free_path_along_worst_axis_1e-16_ohm_m2": 28.0}, "ground_state": {"method": "r²SCAN", "program": "dft", "energy_above_hull_meV_per_atom": 0, "magnetic_order": "none"}, "notes_on_the_results": {"notes": ["The plasma frequency is 3.82 eV along b, 3.68 along a and 3.16 along c, with a root mean square of 3.56. On their own k-mesh, these sums have 0.55 states per eV and atom at the Fermi level.", "The resistivity times λ is 19.8 × 10⁻¹⁶ Ω m² along b, 21.4 along a and 28.0 along c, with a harmonic mean of 22.6.", "The remaining notes are on the crystal's structure and ground state.", "Learned potentials relaxed some other structures of this formula and put them higher, and DFT didn't calculate them, so one may still be lower."]}, "run_times": {"this_property": ["r²SCAN single point with band energies (6 atoms, 256 k-points, bands at 71 k-points): 21 s on 4 vCPUs (AMD EPYC).", "r²SCAN single point with band energies, 6 runs (6 atoms, 256 k-points): from 9 s (bands at 163 k-points) to 23 s (bands at 1,220 k-points) on 16 vCPUs (AMD EPYC), summing to 81 s.", "BoltzTraP2, band interpolation and Boltzmann transport, 4 runs (6 atoms, 2 bands): from 3 s (71 irreducible k-points) to 8 s (1,220 irreducible k-points) on 4 vCPUs (Intel Xeon), summing to 18 s.", "Together these used 24 vCPU-minutes."]}}